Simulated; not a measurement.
{"formula": "CsRb3Au2P2", "space_group": "Pm", "property": "electric field gradients and quadrupole couplings", "method": {"name": "r²SCAN+rVV10", "program": "dft", "known_error": "These runs use's own PAW data, which differ from the ground state's."}, "notes": ["The gradients are for atoms at rest. Vzz is the tensor's principal value of largest size. A coupling is the size of eQVzz/h, for the isotope's tabulated quadrupole moment Q (Stone, IAEA, INDC(NDS)-0833, 2021). A site's number counts its element's sites in the structure's order.", "Spin–orbit coupling is left out, which can move the gradients at and beside Au. In our tests it moved some heavy elements' by next to nothing, and Bi's in Bi₂Se₃ by over half."], "caution": "Some of these results are doubtful; see the notes after them.", "values": {"sites": {"Cs": {"Vzz_1e21_V_per_m2": -7.92, "asymmetry": 0.65, "isotope": "133Cs", "quadrupole_coupling_size_MHz": 0.657, "highest_NQR_line_MHz": 0.134}, "Rb1": {"Vzz_1e21_V_per_m2": -3.52, "asymmetry": 0.47, "isotope": "87Rb", "quadrupole_coupling_size_MHz": 11.4, "highest_NQR_line_MHz": 5.89}, "Rb2": {"Vzz_1e21_V_per_m2": -3.66, "asymmetry": 0.91, "isotope": "87Rb", "quadrupole_coupling_size_MHz": 11.8, "highest_NQR_line_MHz": 6.68}, "Rb3": {"Vzz_1e21_V_per_m2": -2.61, "asymmetry": 0.79, "isotope": "87Rb", "quadrupole_coupling_size_MHz": 8.41, "highest_NQR_line_MHz": 4.63}, "Au": {"Vzz_1e21_V_per_m2": -59.6, "asymmetry": 0.01, "Vzz_axis": "towards a neighbouring P", "isotope": "197Au", "quadrupole_coupling_size_MHz": 788, "highest_NQR_line_MHz": 394}, "P1": {"Vzz_1e21_V_per_m2": -4.29, "asymmetry": 0.4}, "P2": {"Vzz_1e21_V_per_m2": -3.13, "asymmetry": 0.16}}}, "structure": {"cell": {"a": 6.341, "b": 6.34, "c": 6.513, "beta": 107.67}, "sites": [["Cs", "1a", 0, 0, 0], ["Rb", "1a", 0.3481, 0, 0.6629], ["Rb", "1b", 0.0667, 0.5, 0.356], ["Rb", "1b", 0.7218, 0.5, 0.6927], ["Au", "2c", 0.5374, 0.2511, 0.1795], ["P", "1a", 0.7615, 0, 0.4272], ["P", "1b", 0.3054, 0.5, 0.9354]], "relaxed_in": "r²SCAN+rVV10", "starting_structure": "a calculated one from the Open Quantum Materials Database"}, "ground_state": {"method": "r²SCAN+rVV10", "program": "dft", "energy_above_hull_meV_per_atom": 6, "magnetic_order": "none"}, "notes_on_the_results": {"notes": ["Among the atoms of Au, Vzz lies along 2 different directions.", "By Löwdin's projections in the DFT code, Au's d orbitals hold 9.69 electrons, and dxy + dx²−y² − (dxz + dyz)/2 − dz² is +0.20, with z along the axis of Vzz. These counts move charge from anions to cations, so they compare only between sites with like neighbours, and to about 0.03 electron. A positive imbalance makes Vzz more positive, but uneven p orbitals, which aren't counted, often outweigh it.", "The gradient at Au is less sure than the known error says. Those of linear gold(I) were 11 to 38% too small, and those of square-planar gold(III) up to 1.9 mm/s off, most of all where the measured one is near zero.", "Where the asymmetry is near 1, Vzz's sign and axis say little.", "The remaining notes are on the crystal's structure and ground state.", "At its size, the gap in r²SCAN+rVV10 is typically 20 to 40% too narrow, by our tests, and can be under half the real one."]}, "run_times": {"this_property": ["r²SCAN+rVV10 single point with electric field gradients (8 atoms, 150 k-points): 42 s on 4 vCPUs (Intel Xeon).", "r²SCAN+rVV10 single point (8 atoms, 150 k-points): 25 s on 4 vCPUs (AMD EPYC).", "Together these used 4.5 vCPU-minutes."]}}